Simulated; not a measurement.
{"formula": "K2Au2NpSe4", "space_group": "C2/m", "property": "relaxed structure and formation energy", "method": {"name": "r²SCAN+rVV10", "program": "dft", "known_error": "On compounds of Pa to Cm in our tests, with or without rVV10, it missed over 50 measured formation enthalpies by 0.07 to 0.08 eV per atom and 147 volumes by 2.2% on average."}, "notes": ["A learned potential took the relaxation's first steps, and DFT finished it. No distortion of lower symmetry was looked for, except any that an order of spins or orbitals brings, so the crystal may be unstable against one.", "The values with spin–orbit coupling rest on a further run, with no atom moved and the spins started along c. All the others leave it out. With Pa to Cm we haven't tested the coupling's effect on the formation energy against measurement, and it can differ much between functionals and between programs.", "The hull is built from a list of measured and predicted phases of these elements, in the same method. Most of those were relaxed by a learned potential and then loosely by DFT, which in a few left the potential's cell as it was.", "In our tests the cohesive energies of 22 transition metals missed by 0.4 eV per atom on average, and a compound carries its elements' errors in proportion.", "In our tests the cohesive energies of Th to Cm missed by up to 1 eV per atom.", "A label such as Se1 counts that element's sites, in the structure's order.", "The formation energy is relative to bcc K, fcc Au, α-Np and trigonal Se.", "Our list of phases has no other structure of this formula, so none was compared.", "A partly filled 5f shell has several states in r²SCAN, and a calculation can end in one that is up to 0.1 eV per atom above the lowest, with another gap and another ranking of the magnetic orders.", "The moments on neptunium are the spins alone, without the orbital moment, which opposes the spin and is usually as large or larger. The real moments on neptunium, and their order, may be quite different, or they may vanish.", "Neptunium has no stable isotope, so this crystal is radioactive.", "Its band edges weren't searched for again with spin–orbit coupling, so its gap with that may be too wide. Its two gaps alone don't show whether spin–orbit coupling has inverted the bands.", "With spin–orbit coupling a gap in r²SCAN+rVV10 is usually too narrow, unless the bands are inverted, so it needn't be nearer the real one than the gap without.", "r²SCAN+rVV10 can choose the wrong magnetic order, or give one to a crystal that really has none."], "values": {"formation_energy_eV_per_atom": -1.073, "energy_above_hull_meV_per_atom": 38, "cohesive_energy_eV_per_atom": 3.87, "band_gap_eV": 0.45, "gap_is_direct": false, "least_direct_gap_eV": 0.53, "density_g_per_cm3": 7.32, "volume_Å3_per_atom": 25.85, "magnetic_order": "antiferromagnetic", "kind_of_order_is_decided_in_this_method": true, "net_moment_μB_per_formula_unit": 0.0, "formation_energy_with_spin_orbit_eV_per_atom": -1.059, "band_gap_with_spin_orbit_eV": 0.27, "dimensions_of_bonding": 3, "is_polar": false, "nearest_neighbours_Å": {"Au–Se": 2.58, "Np–Se": 2.84, "K–Se": 3.28}, "neighbours": {"K": "7 Se at 3.28 to 3.46 Å", "Au": "4 Se (1 at 2.58, 2 at 2.66 and 1 at 2.86 Å), 2 Au at 2.97 Å and 2 Np at 3.42 Å [AuSe₄ tetrahedron, uneven bonds, angles 103 to 115°]", "Np": "6 Se (2 at 2.84 and 4 at 2.89 Å) and 4 Au at 3.42 Å [NpSe₆ octahedron, angles 84 to 96°]", "Se1": "3 Au (2 at 2.66 and 1 at 2.86 Å), 1 Np at 2.84 Å and 3 K (2 at 3.28 and 1 at 3.37 Å)", "Se2": "1 Au at 2.58 Å, 2 Np at 2.89 Å and 4 K (2 at 3.39 and 2 at 3.46 Å)"}, "shortest_distances_of_other_pairs_Å": {"K–Au": 3.61, "K–K": 3.78}, "lowest_mixture_of_other_formulas": [{"formula": "K2NpSe3", "space_group": "C2/m", "share_of_atoms": 0.444, "formation_energy_eV_per_atom": -1.635, "structure_is_from": "Alexandria"}, {"formula": "KAuSe2", "space_group": "P4/mbm", "share_of_atoms": 0.222, "formation_energy_eV_per_atom": -0.683, "structure_is_from": "the Materials Project"}, {"formula": "KNp2Se6", "space_group": "Immm", "share_of_atoms": 0.167, "formation_energy_eV_per_atom": -1.396, "structure_is_from": "the Materials Project"}, {"formula": "Au", "share_of_atoms": 0.167}], "energy_above_that_mixture_meV_per_atom": 38}, "structure": {"cell": {"a": 15.067, "b": 4.165, "c": 7.906, "beta": 110.29}, "sites": [["K", "4i", 0.1335, 0, 0.5788], ["Au", "4i", 0.3222, 0, 0.0104], ["Np", "2a", 0, 0, 0], ["Se", "4i", 0.1961, 0, 0.2093], ["Se", "4i", 0.4905, 0, 0.247]], "relaxed_in": "r²SCAN+rVV10", "before_relaxation": {"source": "a calculated one from the Alexandria database", "space_group": "C2/m", "cell": {"a": 15.268, "b": 4.214, "c": 8.019, "beta": 109.83}, "sites": [["K", "4i", 0.1346, 0, 0.5818], ["Au", "4i", 0.3224, 0, 0.0121], ["Np", "2a", 0, 0, 0], ["Se", "4i", 0.1936, 0, 0.2058], ["Se", "4i", 0.4914, 0, 0.2411]]}}, "notes_on_the_results": {"notes": ["Through its 4 Se, Au shares edges with 2 Au and 2 Np, and corners with 2 Au (Au–Se–Au 103°) and 1 Np. Through its 6 Se, Np shares edges with 4 Au and 2 Np, and corners with 2 Au. That count leaves out K.", "Its gap is called direct or indirect in the zone of the magnetic cell, which is twice as large as the crystal's primitive cell and folds its bands. r²SCAN puts the filled 5f levels of neptunium too high and the empty ones too low, so the real gap may be much wider than r²SCAN's."]}, "run_times": {"relaxation_and_ground_state": ["The learned potential PET-OMat, first guess at the structure, which DFT may not use (9 atoms): 7 s on 4 vCPUs (AMD EPYC).", "r²SCAN+rVV10 single point, 2 runs (9 atoms, spin-polarised): 2.2 min (48 k-points) and 2.2 min (80 k-points, light settings) on 4 vCPUs (Intel Xeon).", "r²SCAN+rVV10 single point, 10 runs (spin-polarised): from 19 s (9 atoms, 98 k-points, light settings) to 11 min (18 atoms, 40 k-points, light settings) on 16 vCPUs, summing to 23 min.", "r²SCAN+rVV10 single point (18 atoms, 100 k-points, spin-polarised): 22 min on 32 vCPUs (Intel Xeon).", "r²SCAN+rVV10 relaxation (9 atoms, 80 k-points, spin-polarised, 10 steps): 3.1 min on 16 vCPUs (Intel Xeon).", "r²SCAN+rVV10 relaxation (18 atoms, 48 k-points, spin-polarised, 8 steps): 19 min on 32 vCPUs (Intel Xeon).", "r²SCAN+rVV10 relaxation, with its SCF unconverged (18 atoms, 48 k-points, spin-polarised): 2.2 min on 16 vCPUs (AMD EPYC).", "r²SCAN+rVV10 single point, with its SCF unconverged (18 atoms, 100 k-points, spin-polarised): 9.8 min on 16 vCPUs (Intel Xeon).", "r²SCAN+rVV10 single point with band energies, with its SCF unconverged, 3 runs (18 atoms, 100 k-points, spin-polarised): from 5.4 min (bands at 30 k-points) to 15 min (bands at 15 k-points) on 16 vCPUs, summing to 28 min.", "r²SCAN+rVV10 single point with band energies, 4 runs (18 atoms, spin-polarised): from 5.3 min (36 k-points, bands at 13 k-points) to 11 min (100 k-points, bands at 161 k-points) on 16 vCPUs, summing to 34 min.", "r²SCAN+rVV10+SOC single point with band energies, 2 runs (18 atoms, 36 k-points, bands at 13 k-points): 30 to 47 min each on 32 vCPUs (Intel Xeon).", "r²SCAN+rVV10+SOC single point with band energies, with its SCF unconverged (18 atoms, 36 k-points, bands at 13 k-points): 25 min on 16 vCPUs (Intel Xeon).", "Together these used 97 vCPU-hours."]}}